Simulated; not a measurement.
{"material": "amorphous C₄₈H₂₇Si₂₅ at 2.115 g/cm³", "nominal_atomic_percent": {"C": 48.0, "H": 27.0, "Si": 25.0}, "how_its_cells_were_made": "Learned potentials (NEPs) cooled 6 melts of about 124 atoms (starting temperature 3500 to 4000 K) at 7.6 to 8.8 K/ps, at the stated density. Of several coolings of each, the amorphous one of lowest energy was annealed by the learned potential PET-MAD. The amorphous ones were 1 from NEP89 and 5 from the NEP fitted to PBEsol. VASP, in r²SCAN+rVV10 without spin, then relaxed each glass's atoms at 0 K. Springs hindered gas molecules from forming while it was hot. The density is an input. So fast a quench leaves far more dangling bonds than a real film has, and the composition may really crystallise or unmix.", "cell": "Number 2 of 6. One cell's values scatter about the glass's.", "atoms_in_the_cell": {"C": 60, "H": 34, "Si": 31}, "structure": {"method": "A learned potential's quench, last relaxed in r²SCAN+rVV10 by our DFT code.", "cubic_cell_side_angstrom": 10.847, "positions_angstrom": {"C": [[2.74, 8.01, 0.25], [3.01, 5.06, 0.69], [5.27, 3.13, 1.19], [5.73, 6.77, 9.16], [1.76, 9.34, 5.59], [3.88, 8.75, 5.74], [8.1, 6.72, 9.01], [3.03, 9.93, 4.98], [6.76, 4.38, 6.98], [6.69, 0.82, 7.11], [6.98, 5.86, 9.74], [1.78, 4.65, 3.43], [6.06, 0.51, 0.39], [10.4, 0.83, 10.49], [9.09, 5.0, 4.02], [2.22, 7.25, 4.42], [4.57, 3.92, 9.31], [4.51, 10.0, 2.87], [2.88, 8.12, 3.31], [9.67, 3.74, 8.85], [3.42, 5.19, 7.26], [4.25, 5.84, 1.32], [8.79, 3.45, 9.82], [9.82, 9.82, 7.96], [7.01, 8.43, 10.57], [4.87, 2.2, 2.39], [0.29, 3.68, 0.61], [0.45, 6.46, 1.67], [6.78, 8.68, 7.0], [9.59, 8.41, 10.58], [4.41, 7.77, 3.46], [5.98, 5.04, 3.44], [8.18, 2.65, 1.68], [2.96, 0.29, 0.73], [7.01, 7.4, 0.84], [2.42, 1.66, 0.13], [8.22, 8.17, 9.65], [9.2, 7.72, 3.35], [0.89, 1.35, 2.68], [4.71, 9.32, 9.22], [8.81, 5.67, 0.87], [4.92, 8.14, 4.84], [6.97, 5.58, 6.36], [8.12, 1.28, 9.11], [2.49, 7.99, 5.77], [3.07, 9.71, 3.47], [0.71, 6.0, 9.6], [5.32, 0.31, 6.65], [7.29, 5.96, 0.48], [1.58, 10.24, 9.16], [7.74, 7.59, 3.91], [0.55, 9.37, 1.96], [5.55, 8.15, 9.97], [5.06, 8.65, 2.38], [1.57, 2.88, 8.47], [7.12, 0.31, 8.5], [8.05, 9.88, 2.08], [7.51, 2.7, 9.63], [2.71, 5.73, 4.15], [8.9, 0.63, 10.27]], "H": [[10.31, 8.95, 7.48], [1.13, 7.21, 4.32], [1.46, 2.11, 3.21], [5.31, 0.22, 5.56], [4.52, 1.02, 6.89], [9.1, 3.92, 3.93], [8.77, 1.76, 1.91], [9.73, 5.27, 4.87], [4.01, 2.57, 2.95], [10.09, 10.71, 7.38], [9.05, 6.22, 8.83], [3.26, 0.12, 5.24], [6.82, 3.47, 6.38], [1.5, 9.82, 6.53], [5.68, 2.07, 3.12], [0.87, 9.33, 4.95], [6.67, 1.91, 7.17], [2.25, 7.4, 6.66], [7.8, 3.04, 2.62], [1.02, 2.95, 7.52], [4.54, 1.17, 9.05], [8.0, 10.65, 2.85], [9.47, 3.56, 7.79], [8.83, 1.56, 8.32], [9.96, 7.97, 4.1], [5.15, 10.31, 3.7], [10.83, 1.11, 3.24], [7.45, 0.58, 6.35], [0.86, 4.49, 4.0], [5.82, 4.02, 3.8], [2.45, 3.41, 5.58], [1.69, 9.87, 8.15], [2.32, 3.7, 3.52], [0.54, 6.41, 8.59]], "Si": [[8.01, 9.49, 8.21], [6.87, 6.96, 7.62], [0.67, 1.89, 0.91], [7.59, 10.32, 0.39], [3.25, 3.63, 8.14], [9.63, 6.12, 2.56], [1.34, 1.24, 9.45], [9.66, 8.96, 1.87], [5.53, 0.15, 9.52], [6.47, 4.09, 8.87], [2.98, 9.66, 10.24], [1.63, 7.94, 1.8], [4.16, 5.8, 8.83], [4.6, 0.49, 1.58], [5.88, 4.92, 1.51], [4.97, 9.39, 7.26], [4.55, 7.68, 0.78], [1.8, 10.6, 2.29], [10.58, 9.88, 9.75], [7.37, 5.77, 4.45], [9.26, 3.87, 0.71], [6.75, 2.23, 0.48], [6.64, 8.4, 5.18], [3.74, 3.35, 0.11], [4.35, 5.97, 3.21], [1.39, 4.89, 1.61], [2.44, 6.39, 10.23], [2.94, 4.81, 5.69], [10.29, 6.69, 0.07], [6.92, 8.37, 2.39], [0.46, 4.14, 9.59]]}}, "density": {"method": "It's an input.", "g_per_cm3": 2.12}, "pressure": {"method": "The static pressure at that density, in r²SCAN+rVV10 by our DFT code.", "known_error": "It was within 1.5 GPa of VASP's in 19 films. It depends on the quench, and isn't a prediction of a deposited film's stress.", "gpa": -2.4}, "thermal_conductivity": {"method": "Calculated by the harmonic theory of Allen and Feldman, in r²SCAN+rVV10 without spin, by our plane-wave PAW DFT code. That relaxed the cell's atoms again at its volume, to 0.003 eV/Å, and found its force constants by perturbation theory, at 500 eV and the k-point (¼, ¼, ¼). They were interpolated to 4×4×4 wavevectors. The long-ranged forces of the Born charges are left out in this cell, where the filled and empty levels at that k-point, which may be a defect's, lie within 0.5 eV, and the levels there are smeared by 0.05 eV. A mode's diffusivity sums its couplings to the others by the heat flux, and we gave that sum's delta function a Gaussian's standard deviation of 1.9 meV, which is four spacings of the lower half of the modes. The modes have Bose–Einstein statistics, and the structure is frozen at every temperature. Anharmonicity, the long free paths of sound waves, any electrons' heat and a film's interfaces are left out.", "known_error": "It failed its check, and can read far too low. For 17 films of silicon nitride, silicon and carbon at room temperature, it gave a median 0.7 of the measured value, and 0.4 to 1.0 for eight in ten. It told them apart no better than one constant does. Hydrogenated silicon came out at a third of the measured value, and a bulk diamond-like carbon at under a tenth. Three carbon films read 0.8 to 1.5 at room temperature, and 0.4 to 0.9 at 100 K.", "cautions": ["Some of these results are doubtful; see the notes after them."], "at_300_k_w_per_m_k": 0.776, "along_x_y_and_z_at_300_k_w_per_m_k": [0.888, 0.773, 0.668], "by_temperature_w_per_m_k": {"100 K": 0.337, "150 K": 0.507, "200 K": 0.628, "250 K": 0.714, "300 K": 0.776, "400 K": 0.855, "500 K": 0.901, "600 K": 0.929}, "notes_on_the_results": {"cautions": ["In this cell, halving or doubling the Gaussian changes the value at 100 K by 16%."]}}, "run_times": ["r²SCAN+rVV10 relaxation, perturbation theory and Allen–Feldman sums in our DFT code (125 atoms): 752 s on 16 vCPUs (AMD EPYC)."]}